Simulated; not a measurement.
{"formula": "TiMnB4", "space_group": "P6/mmm", "property": "relaxed structure and formation energy", "method": {"name": "r²SCAN", "program": "dft", "known_error": "On magnetic metals in our tests, it missed measured formation enthalpies by 0.08 eV per atom and volumes by 2% on average. Its competing phases and elements may have used any of our builds. Put on one zero, their energies agreed within 0.13 meV per atom in nine of ten, but about one magnetic run in fifty ended in another state."}, "notes": ["A learned potential took the relaxation's first steps, and DFT finished it. No distortion of lower symmetry was looked for, except any that an order of spins or orbitals brings, so the crystal may be unstable against one.", "The hull is built from a list of measured and predicted phases of these elements, in the same method. Most of those were relaxed by a learned potential and then loosely by DFT, which in a few left the potential's cell as it was.", "In our tests the cohesive energies of 22 transition metals missed by 0.4 eV per atom on average, and a compound carries its elements' errors in proportion.", "The states at the Fermi level are averaged over about 0.1 eV.", "Our list of phases has no other structure of this formula, so none was compared.", "r²SCAN can give a metal moments that are too large, or that the real one lacks, and can choose the wrong order."], "values": {"formation_energy_eV_per_atom": -0.725, "energy_above_hull_meV_per_atom": 2, "cohesive_energy_eV_per_atom": 6.17, "band_gap_eV": 0.0, "states_at_fermi_level_per_eV_per_atom": 0.13, "unenhanced_sommerfeld_coefficient_mJ_per_K2_per_mol_of_atoms": 0.3, "density_g_per_cm3": 4.96, "volume_Å3_per_atom": 8.15, "magnetic_order": "antiferromagnetic", "kind_of_order_is_decided_in_this_method": true, "net_moment_μB_per_formula_unit": 0.0, "dimensions_of_bonding": 3, "is_polar": false, "nearest_neighbours_Å": {"B–B": 1.74, "Mn–B": 2.31, "Ti–B": 2.36}, "neighbours": {"Ti": "12 B at 2.36 Å, 6 Ti at 3.01 Å and 2 Mn at 3.11 Å", "Mn": "12 B at 2.31 Å, 6 Mn at 3.01 Å and 2 Ti at 3.11 Å", "B": "3 B at 1.74 Å, 3 Mn at 2.31 Å and 3 Ti at 2.36 Å"}, "lowest_mixture_of_other_formulas": [{"formula": "TiB2", "space_group": "P6/mmm", "share_of_atoms": 0.5, "formation_energy_eV_per_atom": -1.115, "structure_is_from": "the Materials Project"}, {"formula": "MnB4", "space_group": "Pnnm", "share_of_atoms": 0.278, "formation_energy_eV_per_atom": -0.236, "structure_is_from": "the Materials Project"}, {"formula": "MnB", "space_group": "Pnma", "share_of_atoms": 0.222, "formation_energy_eV_per_atom": -0.468, "structure_is_from": "the Materials Project"}], "energy_above_that_mixture_meV_per_atom": 2}, "structure": {"cell": {"a": 3.015, "c": 6.215}, "sites": [["Ti", "1a", 0, 0, 0], ["Mn", "1b", 0, 0, 0.5], ["B", "4h", "1/3", "2/3", 0.2557]], "relaxed_in": "r²SCAN", "before_relaxation": {"source": "a calculated one from the Open Quantum Materials Database", "space_group": "P6/mmm", "cell": {"a": 3.022, "c": 6.135}, "sites": [["Ti", "1a", 0, 0, 0], ["Mn", "1b", 0, 0, 0.5], ["B", "4h", "1/3", "2/3", 0.2586]]}}, "notes_on_the_results": {"notes": ["The formation energy is relative to ω-Ti (lower in r²SCAN than its usual form), antiferromagnetic δ-Mn (lower in r²SCAN than its usual form) and α-rhombohedral B.", "Its electrons could fill whole bands, but these overlap the next by at least 0.83 eV."]}, "run_times": {"relaxation_and_ground_state": ["The learned potential PET-OMat, first guess at the structure, which DFT may not use (6 atoms): 9 s on 4 vCPUs (AMD EPYC).", "r²SCAN single point, 9 runs: from 6 s (6 atoms, 864 k-points, light settings) to 22 s (12 atoms, 1,024 k-points, spin-polarised) on 4 vCPUs (AMD EPYC), summing to 1.9 min.", "r²SCAN single point, 3 runs (24 atoms, spin-polarised, light settings): from 10 s (216 k-points) to 11 s (288 k-points) on 16 vCPUs (AMD EPYC), summing to 32 s.", "r²SCAN relaxation (6 atoms, 882 k-points, spin-polarised, 7 steps): 13 s on 4 vCPUs (AMD EPYC).", "r²SCAN relaxation, 2 runs (12 atoms, 432 k-points, spin-polarised): 10 s (6 steps) and 14 s (7 steps) on 16 vCPUs (AMD EPYC).", "r²SCAN single point with band energies, 4 runs (12 atoms, 1,024 k-points, spin-polarised): from 8 s to 22 s (both of those: bands at 18 k-points) on 16 vCPUs, summing to 58 s.", "Together these used 39 vCPU-minutes."]}}